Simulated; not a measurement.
{"formula": "ScNi3Zn2", "space_group": "P6/mmm", "property": "orbital make-up of the electronic states", "method": {"name": "r²SCAN, with Löwdin's projections of the states", "program": "our DFT code", "known_error": "In our tests on 61 crystals, our DFT code and VASP agreed within 0.05 eV on a centre and 1 point on a share nine times in ten, but another choice of orbitals often changes a share by 10 to 60% of itself, and typically moves a centre by 0.1 eV, or by 0.3 for an early metal's d and 0.7 for a metal's p."}, "notes": ["Our DFT code projects the states on free atoms' orbitals, made orthogonal by Löwdin's method, and our own script averages over energy, so counts and shares are approximate.", "A shell's centre is the mean energy of the middle 80% of its filled states, over all its element's atoms, and its marks are the means around their 10% and 90% points. Its count includes its share of the bonds, so a formally empty shell has one too.", "In our tests against measurement (in arXiv:1505.05245 and arXiv:2007.11150), r²SCAN put the d states of Zn and Cd 1.6 to 3.2 eV too high.", "Energies are from the Fermi level, and states are counted down to −12 eV, or −17 for Sc 3d and Zn 3d. A shell may have gaps between its marks, so its centre is a mean and needn't be a level. Weight in a distant band can pull a mark far out, and the centre too.", "Densities of states are of both spins, and are converged to about 5%, except beside narrow peaks and in dips. Those at the Fermi level are averaged over about 0.1 eV, so beside a steep edge they take in its tail.", "The rest of the states lies in shells that aren't named, such as most elements' outer s, or in no orbital, as between the atoms. Most metals' empty p shells aren't projected on, so their neighbours' counts and shares take in part of that weight.", "The d shell of Sc is wide enough to take in part of the neighbours' states, so its weight in the filled states and at the Fermi level can be too high."], "structure": {"cell": {"a": 4.954, "c": 3.836}, "sites": [["Sc", "1a", 0, 0, 0], ["Ni", "3g", 0.5, 0, 0.5], ["Zn", "2c", "1/3", "2/3", 0]], "relaxed_in": "r²SCAN", "starting_structure": "a calculated one from the Alexandria database"}, "values": {"filled_shells": {"Sc 3d": {"electrons_per_atom": 1.9, "centre_eV": -2.24, "lower_mark_eV": -5.8, "upper_mark_eV": -0.3}, "Ni 3d": {"electrons_per_atom": 9.0, "centre_eV": -1.83, "lower_mark_eV": -3.3, "upper_mark_eV": -0.7}, "Zn 3d": {"electrons_per_atom": 9.9, "centre_eV": -7.52, "lower_mark_eV": -7.8, "upper_mark_eV": -7.0}}, "states_at_the_fermi_level_per_eV_per_atom": 0.58, "mean_states_per_eV_per_atom_in_ranges_from_the_fermi_level": {"−1.5 to 0 eV": 1.33, "−0.3 to 0 eV": 0.54, "0 to 0.3 eV": 0.58, "0 to 1.5 eV": 0.73}, "shares_at_the_fermi_level_percent": {"Ni 3d": 49, "Sc 3d": 20, "Zn 3d": 1, "the rest": 30}, "states_at_the_fermi_level_per_eV_per_atom_of_its_element": {"Sc 3d": 0.69, "Ni 3d": 0.57, "Zn 3d": 0.02}}, "ground_state": {"method": "r²SCAN", "program": "our DFT code", "energy_above_hull_meV_per_atom": 83, "magnetic_order": "none"}, "notes_on_the_results": {"notes": ["Within 1.5 eV of the Fermi level the density of states, per eV and atom and averaged over about 0.1 eV, is highest (2.59) at −0.95 eV. It stays above half of that from −2.58 to −0.78 eV, which reaches beyond those 1.5 eV. Within 1.5 eV of the Fermi level it is lowest (0.47) at the upper end of that range."]}, "run_times": {"this_property": ["Our DFT code, r²SCAN single point with density of states (6 atoms, 576 k-points, 3,825-point k-mesh for the density of states): 22 s on 4 vCPUs (AMD EPYC)."]}}